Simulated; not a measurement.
{"formula": "KCoFe2Cl8", "space_group": "P1", "property": "relaxed structure and formation energy", "method": {"name": "r²SCAN+U+rVV10 (U = 2.3 eV on Co and 2.5 eV on Fe)", "program": "dft", "known_error": "On oxides and halides with a U in our tests, it missed measured formation enthalpies by 0.03 eV per atom and volumes by 2% on average. Its competing phases and elements may have used any of our builds. Put on one zero, their energies agreed within 0.13 meV per atom in nine of ten, but about one magnetic run in fifty ended in another state."}, "notes": ["A learned potential took the relaxation's first steps, and DFT finished it. No distortion of lower symmetry was looked for, except any that an order of spins or orbitals brings, so the crystal may be unstable against one.", "The hull is built from a list of measured and predicted phases of these elements, in the same method. Most of those were relaxed by a learned potential and then loosely by DFT, which in a few left the potential's cell as it was.", "The energies of the metals with a U, and of O₂, F₂ and Cl₂, each have a shift that is fitted to measured formation enthalpies.", "A label such as Fe1 counts that element's sites, in the structure's order.", "The formation energy is relative to bcc K, Co's fitted energy, Fe's fitted energy and Cl₂'s fitted energy.", "Our list of phases has no other structure of this formula, so none was compared.", "In our tests on five chlorides and bromides, the gap in r²SCAN with a U was up to 1.5 eV too narrow.", "r²SCAN+U+rVV10 can choose the wrong magnetic order, or give one to a crystal that really has none.", "With a U, an order of the d orbitals can distort a crystal far more than it really does."], "caution": "Some of these results are doubtful; see the notes after them.", "structure": {"cell": {"a": 6.043, "b": 6.105, "c": 8.87, "alpha": 83.94, "beta": 84.5, "gamma": 70.5}, "sites": [["K", "1a", 0, 0, 0], ["Co", "1a", 0.0308, 0.9688, 0.4818], ["Fe", "1a", 0.3949, 0.3357, 0.2721], ["Fe", "1a", 0.6352, 0.57, 0.7019], ["Cl", "1a", 0.2426, 0.699, 0.7006], ["Cl", "1a", 0.2646, 0.2028, 0.5062], ["Cl", "1a", 0.278, 0.7459, 0.2854], ["Cl", "1a", 0.3737, 0.2475, 0.0345], ["Cl", "1a", 0.7358, 0.6359, 0.9178], ["Cl", "1a", 0.7531, 0.1827, 0.6923], ["Cl", "1a", 0.7794, 0.7228, 0.4936], ["Cl", "1a", 0.8077, 0.245, 0.2928]], "relaxed_in": "r²SCAN+U+rVV10 (U = 2.3 eV on Co and 2.5 eV on Fe)", "before_relaxation": {"source": "a calculated one from the Alexandria database", "space_group": "C2/m", "cell": {"a": 10.409, "b": 7.071, "c": 9.131, "beta": 95.09}, "sites": [["K", "2a", 0, 0, 0], ["Co", "2c", 0, 0, 0.5], ["Fe", "4i", 0.3764, 0, 0.7072], ["Cl", "4i", 0.2303, 0, 0.5134], ["Cl", "4i", 0.3043, 0, 0.927], ["Cl", "8j", 0.0068, 0.2424, 0.6966]]}}, "values": {"formation_energy_eV_per_atom": -1.241, "energy_above_hull_meV_per_atom": 75, "band_gap_eV": 0.78, "gap_is_direct": true, "least_direct_gap_eV": 0.78, "density_g_per_cm3": 2.68, "volume_Å3_per_atom": 25.51, "magnetic_order": "ferrimagnetic", "kind_of_order_is_decided_in_this_method": true, "net_moment_μB_per_formula_unit": 6.0, "dimensions_of_bonding": 3, "is_polar": true, "nearest_neighbours_Å": {"Fe–Cl": 2.18, "Co–Cl": 2.36, "K–Cl": 3.07}, "neighbours": {"K": "8 Cl at 3.07 to 3.69 Å [2 more Cl at 4.29 to 4.38 Å]", "Co": "6 Cl at 2.36 to 2.55 Å [CoCl₆ octahedron, angles 84 to 96°]", "Fe1": "4 Cl at 2.25 to 2.39 Å [FeCl₄, with angles of 99 to 132°]", "Fe2": "4 Cl (1 at 2.18, 1 at 2.22 and 2 at 2.24 Å) [FeCl₄ tetrahedron, angles 107 to 117°]", "Cl1, Cl3, Cl6 and Cl8": "1 Fe at 2.24 to 2.39 Å, 1 Co at 2.40 to 2.55 Å (Fe–Cl–Co 122 to 127°) and 1 K at 3.07 to 3.33 Å", "Cl2 and Cl7": "1 Fe at 2.22 to 2.31 Å and 1 Co at 2.36 to 2.46 Å (Fe–Cl–Co 112 to 127°)", "Cl4": "1 Fe at 2.25 Å and 2 K at 3.16 and 3.57 Å", "Cl5": "1 Fe at 2.18 Å and 2 K at 3.31 and 3.69 Å"}, "shortest_distances_of_other_pairs_Å": {"Co–Fe": 3.87}, "lowest_mixture_of_other_formulas": [{"formula": "KFeCl4", "space_group": "P2_1/c", "share_of_atoms": 0.5, "formation_energy_eV_per_atom": -1.492, "structure_is_from": "the Materials Project"}, {"formula": "CoCl2", "space_group": "R-3m", "share_of_atoms": 0.25, "formation_energy_eV_per_atom": -1.06, "structure_is_from": "the Materials Project"}, {"formula": "FeCl2", "space_group": "C2/m", "share_of_atoms": 0.25, "formation_energy_eV_per_atom": -1.217, "structure_is_from": "the Materials Project"}], "energy_above_that_mixture_meV_per_atom": 75}, "notes_on_the_results": {"notes": ["The crystal's relaxation began in space group C2/m with 12 atoms in the primitive cell, and didn't keep that symmetry.", "Through its 6 Cl, Co shares corners with 6 Fe. Through its 4 Cl, each Fe shares corners with 3 Co. That count leaves out K.", "Occupations of the d shells' natural orbitals, out of 1 for each spin, with U = 2.3 eV on Co and 2.5 eV on Fe: Co, majority 1.00 × 3, 0.99 × 2 and minority 1.00, 0.99, 0.15, 0.13, 0.04; Fe1, majority 1.00 × 3, 0.99 × 2 and minority 0.99, 0.12, 0.08, 0.06, 0.05; Fe2, majority 1.00 × 4, 0.99 and minority 0.25, 0.24, 0.23, 0.14, 0.13.", "The electrons with a U may settle in several states, and this is the lowest that a search found in this cell. The orbitals with a U have less symmetry than the starting structure, and the atoms were free to follow.", "The band gap is direct, at the zone-boundary point k = (0, 0.5, 0.5). Both edges of the gap belong to the minority spin. The conduction bands are as low at a point near k = (0.26, 0.59, 0.44), to within 0.01 eV. Here k is in the reciprocal axes of the conventional cell."]}, "run_times": {"relaxation_and_ground_state": ["The learned potential PET-OMat, first guess at the structure, which DFT may not use (12 atoms): 8 s on 4 vCPUs (Intel Xeon).", "r²SCAN+U+rVV10 single point, 4 runs (12 atoms, spin-polarised): from 14 s to 92 s (both of those: 18 k-points, light settings) on 4 vCPUs, summing to 2.7 min.", "r²SCAN+U+rVV10 single point, 67 runs: from 12 s (12 atoms, 100 k-points, light settings) to 4.1 min (12 atoms, 144 k-points, spin-polarised) on 16 vCPUs (Intel Xeon), summing to 45 min.", "r²SCAN+U+rVV10 search for the lowest filling of the orbitals, 4 runs (12 atoms, spin-polarised, light settings): from 2.5 min (8 k-points) to 6.2 min (9 k-points) on 4 vCPUs, summing to 16 min.", "r²SCAN+U+rVV10 relaxation, 11 runs (spin-polarised): from 41 s (12 atoms, 144 k-points, 3 steps) to 8.9 min (12 atoms, 144 k-points, 15 steps) on 16 vCPUs (Intel Xeon), summing to 22 min.", "r²SCAN+U+rVV10 single point (12 atoms, 100 k-points, spin-polarised, light settings): 2.9 min on 16 vCPUs (Intel Xeon).", "r²SCAN+U+rVV10 single point with band energies, 2 runs (12 atoms, 144 k-points, spin-polarised): 55 s (bands at 31 k-points) and 79 s (bands at 240 k-points) on 16 vCPUs (Intel Xeon).", "Together these used 20 vCPU-hours."]}}